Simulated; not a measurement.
{"material": "amorphous SiO₂/largely crystalline HfO₂ with an oxide layer of 75% Ge and 25% Ca", "family": "dipole layers between amorphous silica and largely crystalline hafnia", "design": {"dopant": "Ge", "codopant": "Ca", "share": 25}, "added_cations_1e14_per_cm2": {"Ca": 1.81, "Ge": 5.44}, "method": "Learned potentials made this structure. NEP89 quenched the two films, and PET-MAD relaxed them, and then, with every mass set to 25 u, melted the middle of the stack at 5000 K, held it at 3200 K for 4.5 ps, cooled it to 1400 K in 9 ps and then to 100 K, and relaxed it. r²SCAN at 500 eV (PAW, Γ point, dipole correction) then relaxed it for up to 12 steps, towards 0.12 eV/Å. Atoms tagged 0 stayed where the potentials put them, and those tagged 2 moved as one body. The undoped stacks' and crystalline oxides' values were calculated beforehand in the DFT code, with the same PAW files. A threshold shift is the vacuum step of a blank, which is the same stack with a layer of HfO₂, less this stack's.", "check_against_measurements": "This method missed its check: for six elements, differences between mean shifts were 0.32 V off, where 0.25 was allowed and predicting no change gives 0.44. That supports a large change's direction, and not its size. The other quantities are unchecked. No measured shift was compared for Ca. No measured shift was compared for Ge.", "limits": "There is no silicon channel, gate metal or fixed charge, and the layer was put at the interface by hand. The potentials have no explicit long-range electrostatics. PET-MAD's energies favour large dipoles more than r²SCAN's do, so it probably exaggerates differences between layers. The slab's free faces can set its gap. The melt's height is fixed by an assumed volume for each oxide, which the added thickness mostly repeats.", "note": "This is one small glass. Its step scatters from glass to glass by 0.6 to 1.2 V, depending on the layer, so only the mean of many is a prediction. A state's shares are as the DFT code divides it among the atoms, and another division would give other shares.", "zero_of_the_shifts": "The blank only adds HfO₂ to HfO₂, which should shift nothing, yet its vacuum step lies 0.26 ± 0.05 V from that of the stack with no layer, for an unknown cause. So the zero of these shifts is unsure by about that much, and those from the blank were mostly more negative than the measured ones. This layer's mean shift is negative from the blank and positive from the stack with no layer, so the calculation doesn't show which way it moves a threshold.", "threshold_shift_of_all_cells_V": {"mean": -0.26, "standard_error": 0.087, "cells": 128, "mean_from_the_stack_with_no_layer": 0.005}, "r2SCAN": {"vacuum_step_hafnia_less_silica_eV": -1.134, "slab_gap_eV": 4.118, "highest_filled_state_shares": {"O": 0.95, "Si": 0.03, "Hf": 0.0, "Ge": 0.0, "Ca": 0.02}, "lowest_empty_state_shares": {"O": 0.47, "Si": 0.02, "Hf": 0.37, "Ge": 0.13, "Ca": 0.01}, "threshold_shift_V": -0.511, "largest_force_left_eV_per_angstrom": 0.07, "dopants": {"Ca": {"effective_coordination_number": 3.96, "oxygen_bond_angstrom": 2.29, "share_of_its_oxygens_on_Si": 0.38, "share_of_its_oxygens_on_Hf": 0.5}, "Ge": {"effective_coordination_number": 4.25, "oxygen_bond_angstrom": 1.783, "share_of_its_oxygens_on_Si": 0.35, "share_of_its_oxygens_on_Hf": 0.52}}, "Si_O_Si_bridges": 43, "oxygens_on_one_Si": 10, "O_O_bonds": 0}, "structure_from_the_learned_potentials": {"cell_angstrom": [10.5, 10.5, 29.0], "elements": "O O O O O O Si Si Si O O O Si O Si Si Si Si O O O O O Si O O O Si O O Si O O O Si O O O Si O O Si O O O O O Si Si O Si O O O O O Si O O Si O Si O Si Si Si O O Si O O O O Hf Hf O Hf Hf O O Hf O O O Hf O O O O O O O Hf O Hf O O O O O Hf Hf O O O Hf Hf Hf O Hf O Hf O O O Hf O Hf O O O O O Hf O O O O O Hf O O Hf O Hf O O O Hf O O Hf Hf O Ge Ge O Ca Ca Ge Ge O O O O O Ge O O Ge O O O O O O", "tags": "1100110000001101000110000111010110110110110000010000101110000101010101111222211212222121212221212122212221121111211212122121111222121111111122121111111111111111111111", "positions_angstrom": [[1.368, 4.016, 12.043], [3.374, 5.368, 10.806], [2.245, 6.961, 6.04], [9.739, 0.756, 5.253], [8.855, 7.606, 12.581], [5.578, 10.235, 10.662], [4.377, 3.445, 6.821], [8.325, 4.834, 6.602], [2.793, 5.748, 6.968], [3.972, 4.904, 6.189], [1.731, 2.239, 8.891], [9.006, 8.667, 5.581], [3.817, 9.237, 13.384], [2.642, 8.175, 12.952], [6.05, 4.673, 8.829], [5.554, 8.676, 11.148], [5.438, 9.182, 6.658], [8.047, 7.608, 6.378], [8.058, 1.578, 7.024], [10.003, 7.925, 14.951], [4.259, 7.891, 10.492], [2.16, 9.079, 7.79], [0.265, 2.458, 6.83], [9.608, 6.411, 8.612], [4.755, 3.789, 8.382], [7.11, 4.025, 9.927], [3.638, 3.018, 12.371], [8.069, 6.982, 11.311], [3.973, 8.956, 5.982], [9.305, 4.384, 11.877], [6.451, 1.424, 6.902], [7.049, 3.087, 12.42], [1.723, 1.242, 11.252], [10.213, 9.863, 7.46], [0.098, 4.781, 12.764], [7.872, 9.243, 14.318], [1.187, 9.284, 5.383], [5.566, 6.057, 9.432], [1.964, 0.83, 9.722], [9.506, 5.06, 7.714], [9.172, 6.482, 10.185], [2.922, 4.466, 12.083], [5.422, 9.258, 8.301], [1.712, 4.614, 7.44], [3.032, 2.526, 6.708], [6.487, 8.022, 6.251], [5.645, 2.652, 6.19], [4.048, 6.463, 9.754], [9.346, 2.083, 6.164], [3.34, 6.514, 8.281], [2.411, 8.58, 6.255], [6.914, 4.845, 7.448], [5.222, 8.703, 12.747], [8.411, 7.38, 7.987], [0.933, 10.023, 9.64], [7.013, 8.101, 10.801], [8.588, 7.791, 14.168], [0.404, 7.352, 8.384], [8.251, 6.157, 5.665], [1.647, 2.975, 7.462], [6.047, 0.08, 6.098], [2.055, 6.8, 13.57], [5.942, 1.275, 8.435], [7.648, 4.208, 11.516], [10.173, 9.781, 5.839], [5.07, 0.11, 9.166], [8.738, 3.546, 5.68], [3.501, 0.455, 9.324], [0.667, 8.96, 8.404], [6.489, 1.093, 15.263], [0.758, 6.337, 12.729], [3.73, 0.29, 12.878], [3.726, 5.69, 19.099], [2.014, 4.533, 22.214], [9.011, 4.527, 22.22], [0.262, 0.392, 21.923], [0.267, 7.116, 23.316], [6.934, 2.57, 19.671], [5.3, 9.683, 20.118], [7.265, 5.642, 21.936], [5.658, 5.412, 18.243], [7.265, 0.393, 21.93], [5.516, 5.973, 23.747], [0.246, 3.113, 21.732], [3.763, 1.864, 23.316], [9.032, 9.562, 20.234], [2.012, 0.724, 23.733], [1.578, 7.117, 19.61], [5.511, 3.161, 23.7], [4.225, 3.749, 17.576], [2.022, 8.416, 23.679], [3.781, 8.366, 21.727], [0.258, 1.865, 23.315], [0.823, 8.644, 17.404], [3.772, 7.118, 23.315], [6.086, 4.322, 15.666], [9.018, 8.414, 23.693], [9.433, 7.124, 19.455], [2.018, 5.977, 23.739], [2.005, 3.163, 23.682], [5.517, 9.778, 22.211], [0.205, 5.543, 19.219], [9.014, 0.718, 23.74], [3.766, 0.393, 21.921], [5.522, 8.415, 23.69], [5.689, 2.191, 16.787], [4.65, 8.342, 16.514], [5.517, 4.528, 22.223], [3.138, 5.458, 13.461], [3.613, 3.567, 19.585], [1.724, 4.304, 20.102], [3.812, 4.529, 15.674], [5.508, 0.718, 23.738], [2.179, 9.651, 20.08], [6.752, 3.599, 18.02], [7.261, 1.864, 23.322], [2.367, 1.903, 19.33], [9.013, 9.778, 22.213], [4.998, 1.927, 19.678], [9.02, 5.971, 23.744], [3.771, 3.114, 21.734], [8.934, 0.539, 16.373], [3.769, 5.64, 21.931], [0.351, 8.886, 19.393], [3.829, 9.223, 14.988], [0.121, 0.489, 18.612], [4.211, 0.851, 17.328], [9.004, 3.162, 23.698], [7.259, 3.111, 21.737], [2.015, 9.782, 22.207], [8.842, 1.793, 19.548], [0.263, 5.639, 21.93], [3.865, 0.27, 19.24], [0.187, 5.956, 17.044], [0.312, 2.454, 19.592], [0.294, 3.624, 17.962], [9.349, 4.368, 20.088], [4.573, 6.328, 16.528], [3.619, 7.568, 19.756], [3.674, 8.785, 18.159], [0.261, 8.364, 21.73], [7.269, 7.118, 23.322], [7.684, 8.108, 19.504], [7.271, 8.363, 21.732], [7.51, 10.224, 15.729], [0.594, 7.477, 16.2], [8.38, 9.202, 18.026], [2.315, 1.612, 16.195], [5.604, 1.886, 13.325], [8.785, 0.464, 18.178], [7.584, 5.253, 15.96], [5.601, 4.333, 20.112], [8.859, 4.074, 16.214], [6.371, 9.124, 16.512], [10.487, 4.542, 14.344], [5.803, 7.177, 19.319], [0.13, 4.327, 16.148], [4.245, 2.661, 15.207], [1.582, 1.579, 14.165], [2.474, 1.589, 12.749], [1.911, 3.982, 15.99], [7.35, 6.206, 17.44], [7.784, 6.492, 14.717], [1.979, 6.94, 15.204], [6.984, 1.08, 18.116], [7.165, 5.746, 11.814]]}, "structure_after_r2SCAN": {"cell_angstrom": [10.5, 10.5, 29.0], "elements": "O O O O O O Si Si Si O O O Si O Si Si Si Si O O O O O Si O O O Si O O Si O O O Si O O O Si O O Si O O O O O Si Si O Si O O O O O Si O O Si O Si O Si Si Si O O Si O O O O Hf Hf O Hf Hf O O Hf O O O Hf O O O O O O O Hf O Hf O O O O O Hf Hf O O O Hf Hf Hf O Hf O Hf O O O Hf O Hf O O O O O Hf O O O O O Hf O O Hf O Hf O O O Hf O O Hf Hf O Ge Ge O Ca Ca Ge Ge O O O O O Ge O O Ge O O O O O O", "tags": "1100110000001101000110000111010110110110110000010000101110000101010101111222211212222121212221212122212221121111211212122121111222121111111122121111111111111111111111", "positions_angstrom": [[1.344, 3.994, 11.925], [3.372, 5.363, 10.741], [2.245, 6.961, 6.04], [9.739, 0.756, 5.253], [8.86, 7.617, 12.498], [5.591, 10.247, 10.656], [4.377, 3.445, 6.821], [8.325, 4.834, 6.602], [2.793, 5.748, 6.968], [3.972, 4.904, 6.189], [1.731, 2.239, 8.891], [9.006, 8.667, 5.581], [3.707, 9.237, 13.277], [2.579, 8.145, 12.793], [6.05, 4.673, 8.829], [5.537, 8.684, 11.136], [5.438, 9.182, 6.658], [8.047, 7.608, 6.378], [8.058, 1.578, 7.024], [10.001, 7.97, 14.824], [4.25, 7.908, 10.457], [2.16, 9.079, 7.79], [0.265, 2.458, 6.83], [9.608, 6.411, 8.612], [4.755, 3.789, 8.382], [7.105, 4.008, 9.896], [3.605, 2.997, 12.262], [8.045, 6.966, 11.277], [3.973, 8.956, 5.982], [9.29, 4.318, 11.767], [6.451, 1.424, 6.902], [7.009, 3.067, 12.366], [1.629, 1.253, 11.223], [10.213, 9.863, 7.46], [0.069, 4.735, 12.653], [7.892, 9.325, 14.158], [1.187, 9.284, 5.383], [5.578, 6.063, 9.421], [1.942, 0.826, 9.715], [9.506, 5.06, 7.714], [9.155, 6.461, 10.166], [2.894, 4.443, 11.986], [5.422, 9.258, 8.301], [1.712, 4.614, 7.44], [3.032, 2.526, 6.708], [6.487, 8.022, 6.251], [5.645, 2.652, 6.19], [4.06, 6.475, 9.734], [9.346, 2.083, 6.164], [3.34, 6.514, 8.281], [2.411, 8.58, 6.255], [6.914, 4.845, 7.448], [5.158, 8.716, 12.724], [8.411, 7.38, 7.987], [0.928, 10.006, 9.641], [6.976, 8.079, 10.783], [8.577, 7.861, 14.069], [0.404, 7.352, 8.384], [8.251, 6.157, 5.665], [1.647, 2.975, 7.462], [6.047, 0.08, 6.098], [1.998, 6.784, 13.443], [5.942, 1.275, 8.435], [7.636, 4.18, 11.476], [10.173, 9.781, 5.839], [5.062, 0.111, 9.165], [8.738, 3.546, 5.68], [3.493, 0.456, 9.346], [0.667, 8.96, 8.404], [6.447, 1.132, 15.116], [0.703, 6.294, 12.624], [3.633, 0.277, 12.75], [3.632, 5.68, 18.903], [1.928, 4.525, 22.017], [8.925, 4.519, 22.023], [0.176, 0.384, 21.725], [0.181, 7.109, 23.118], [6.859, 2.582, 19.485], [5.224, 9.693, 19.93], [7.179, 5.634, 21.738], [5.571, 5.418, 18.061], [7.179, 0.385, 21.732], [5.43, 5.965, 23.549], [0.16, 3.106, 21.534], [3.677, 1.856, 23.118], [8.916, 9.567, 20.022], [1.926, 0.716, 23.535], [1.503, 7.114, 19.452], [5.424, 3.153, 23.503], [4.17, 3.75, 17.399], [1.936, 8.409, 23.481], [3.695, 8.358, 21.53], [0.172, 1.857, 23.117], [0.787, 8.665, 17.268], [3.686, 7.111, 23.118], [6.025, 4.444, 15.557], [8.931, 8.406, 23.495], [9.374, 7.141, 19.263], [1.932, 5.969, 23.541], [1.919, 3.156, 23.484], [5.431, 9.771, 22.014], [0.135, 5.564, 19.057], [8.927, 0.711, 23.543], [3.68, 0.385, 21.723], [5.436, 8.407, 23.493], [5.61, 2.2, 16.637], [4.558, 8.37, 16.344], [5.43, 4.52, 22.026], [3.09, 5.445, 13.356], [3.529, 3.574, 19.381], [1.637, 4.289, 19.91], [3.773, 4.567, 15.493], [5.422, 0.71, 23.541], [2.101, 9.659, 19.902], [6.696, 3.621, 17.846], [7.175, 1.857, 23.125], [2.29, 1.905, 19.082], [8.926, 9.77, 22.016], [4.919, 1.941, 19.459], [8.934, 5.963, 23.547], [3.685, 3.106, 21.537], [8.874, 0.592, 16.248], [3.683, 5.633, 21.733], [0.276, 8.894, 19.233], [3.64, 9.244, 14.871], [0.037, 0.472, 18.464], [4.143, 0.843, 17.14], [8.918, 3.154, 23.501], [7.173, 3.104, 21.54], [1.929, 9.775, 22.01], [8.767, 1.802, 19.376], [0.177, 5.632, 21.732], [3.79, 0.267, 19.052], [0.162, 5.975, 16.904], [0.227, 2.45, 19.407], [0.225, 3.583, 17.754], [9.275, 4.366, 19.892], [4.484, 6.371, 16.365], [3.549, 7.556, 19.578], [3.611, 8.795, 17.996], [0.175, 8.356, 21.532], [7.183, 7.111, 23.125], [7.592, 8.079, 19.279], [7.185, 8.355, 21.535], [7.47, 10.265, 15.576], [0.571, 7.495, 16.071], [8.248, 9.199, 17.809], [2.235, 1.683, 16.15], [5.547, 1.827, 13.177], [8.698, 0.448, 18.044], [7.533, 5.342, 15.854], [5.514, 4.336, 19.924], [8.801, 4.175, 16.094], [6.271, 9.152, 16.252], [10.442, 4.471, 14.221], [5.689, 7.176, 19.176], [0.083, 4.338, 16.021], [4.225, 2.697, 15.039], [1.519, 1.627, 14.109], [2.408, 1.61, 12.7], [1.878, 4.038, 15.849], [7.282, 6.281, 17.353], [7.734, 6.599, 14.637], [1.939, 6.932, 15.069], [6.898, 1.077, 17.968], [7.169, 5.719, 11.799]]}, "run_times": ["melt and quench of 2 cells with the learned potential PET-MAD, 64 runs (166 atoms): 2,285 to 4,811 s each on 4 vCPUs (AMD EPYC, Intel Xeon).", "r²SCAN relaxation, 128 runs (166 atoms): 95 to 694 s each on 16 vCPUs (AMD EPYC, Intel Xeon).", "HSE06 single point, 4 runs (166 atoms): 393 to 558 s each on 16 vCPUs (AMD EPYC)."]}